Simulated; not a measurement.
{"formula": "KPd2O3", "space_group": "R-3m", "property": "spin–orbit splittings at the band edges", "method": {"name": "r²SCAN with spin–orbit coupling", "program": "dft", "known_error": "In our tests on 11 semiconductors with no atom heavier than tellurium, r²SCAN's split-off energies were typically 5% under the measured ones (in Carrier and Wei, arXiv:cond-mat/0403409), while its gaps are usually too narrow, and its spin splittings have had only one test against measurement (Sakano et al., arXiv:1205.3005)."}, "notes": ["The bands, and so the gap, were made self-consistent with spin–orbit coupling, with no atom moved.", "The crystal has an inversion, which with time reversal keeps every level twofold, so no band's spins are split.", "Coordinates of k are in the reciprocal axes of the conventional cell."], "caution": "The crystal's structure or ground state is in some doubt; see the notes after the results.", "structure": {"cell": {"a": 6.127, "c": 18.382}, "sites": [["K", "6c", 0, 0, 0.1706], ["Pd", "3a", 0, 0, 0], ["Pd", "9e", 0.5, 0, 0], ["O", "18h", 0.1668, 0.8332, 0.7213]], "relaxed_in": "r²SCAN", "starting_structure": "a measured one from the Crystallography Open Database"}, "values": {"r²SCAN_gap_without_the_coupling_eV": 0.64, "r²SCAN_gap_with_the_coupling_eV": 0.54, "valence_top_at": "Γ", "conduction_bottom_at": "near k = (0.47, 0.01, 0.06)", "valence_spin_splitting_meV": 0, "valence_spin_splitting_coefficient_α_eV_Å": 0, "conduction_spin_splitting_meV": 0, "conduction_spin_splitting_coefficient_α_eV_Å": 0}, "ground_state": {"method": "r²SCAN", "program": "dft", "energy_above_hull_meV_per_atom": 0, "magnetic_order": "none"}, "notes_on_the_results": {"notes": ["Without the coupling, neither edge is a threefold level that lies clear of the other bands, so no split-off energy is given.", "The remaining notes are on the crystal's structure and ground state.", "In our tests on compounds of Rh, Ir, Pd, Pt or Au with oxygen or a halogen, so narrow a gap in r²SCAN was typically 45 to 65% narrower than HSE06's, which may itself be too wide."]}, "run_times": {"this_property": ["r²SCAN+SOC single point with band energies (12 atoms, 108 k-points, with a search for the band edges over many further k-points): 11 s on 16 vCPUs (AMD EPYC)."]}}